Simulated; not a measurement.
{"formula": "Ca8BiAs5", "space_group": "I-4", "property": "Bader charges", "method": {"name": "r²SCAN+rVV10, with Bader's analysis of the density", "program": "our DFT code", "known_error": "In our tests on over 100 crystals, our DFT code's and VASP's mean charges of an element differed by 0.01 e in the median, and by about 0.3 e at most, in perchlorates, where our DFT code's match a calculation with all the electrons."}, "notes": ["Sites are numbered by element in the order of the structure's list, and are given only where an element's atoms differ by 0.05 e or more.", "A Bader charge is not an oxidation state: in a salt it's usually smaller, and in an alloy it also counts how the atoms share the space.", "Our own script averages the atoms' charges, and gives any maximum of the density on a bond between two like atoms of a non-metal or metalloid to those atoms.", "Electrons between the atoms, as in an electride, count as an atom's unless the density has a maximum there.", "The values leave out spin–orbit coupling."], "caution": "The crystal's structure or ground state is in some doubt; see the notes after the results.", "values": {"mean_charges_e": {"Ca": 1.39, "Bi": -1.55, "As": -1.91}, "charges_of_unlike_sites_e": {"As1": -1.96, "As2": -1.89}, "mean_basin_volumes_Å3": {"Ca": 14.7, "Bi": 46.6, "As": 40.2}}, "structure": {"cell": {"a": 9.05, "c": 8.916}, "sites": [["Ca", "8g", 0.0695, 0.1877, 0.3129], ["Ca", "8g", 0.076, 0.3351, 0.9445], ["Bi", "2a", 0, 0, 0], ["As", "2c", 0, 0.5, 0.25], ["As", "8g", 0.1311, 0.2521, 0.6294]], "relaxed_in": "r²SCAN+rVV10", "starting_structure": "a calculated one from the Alexandria database"}, "ground_state": {"method": "r²SCAN+rVV10", "program": "our DFT code", "energy_above_hull_meV_per_atom": 47, "magnetic_order": "none"}, "notes_on_the_results": {"notes": ["The remaining notes are on the crystal's structure and ground state.", "The ground state's Fermi level lies about 0.6 eV below a gap of about 1.6 eV, with 2 holes between them for every 14 atoms.", "Spin–orbit coupling takes the ground state's density of states at the Fermi level from 0.62 to 0.44 per eV per atom. So large a change may come from a sharp peak, and is then unreliable."]}, "run_times": {"this_property": ["Our DFT code, r²SCAN+rVV10 single point with Bader charges (14 atoms, 256 k-points): 23 s on 16 vCPUs (AMD EPYC)."]}}